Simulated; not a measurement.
{"formula": "Zr12CuAl3", "space_group": "P4/mmm", "property": "relaxed structure and formation energy", "method": {"name": "r²SCAN", "program": "dft", "known_error": "On alloys and other crystals with few anions or none in our tests, it missed measured formation enthalpies by 0.05 eV per atom and volumes by 1.5% on average. Its competing phases and elements may have used any of our builds. Put on one zero, their energies agreed within 0.13 meV per atom in nine of ten, but about one magnetic run in fifty ended in another state."}, "notes": ["A learned potential took the relaxation's first steps, and DFT finished it. No distortion of lower symmetry was looked for, except any that an order of spins or orbitals brings, so the crystal may be unstable against one.", "The hull is built from a list of measured and predicted phases of these elements, in the same method. Most of those were relaxed by a learned potential and then loosely by DFT, which in a few left the potential's cell as it was.", "In our tests the cohesive energies of 22 transition metals missed by 0.4 eV per atom on average, and a compound carries its elements' errors in proportion.", "The states at the Fermi level are averaged over about 0.1 eV.", "A label such as Zr1 counts that element's sites, in the structure's order.", "The formation energy is relative to ω-Zr (lower in r²SCAN than its usual form), fcc Cu and fcc Al.", "Our list of phases has no other structure of this formula, so none was compared."], "structure": {"cell": {"a": 4.361, "c": 17.417}, "sites": [["Zr", "1a", 0, 0, 0], ["Zr", "1b", 0, 0, 0.5], ["Zr", "2g", 0, 0, 0.2476], ["Zr", "4i", 0, 0.5, 0.1226], ["Zr", "4i", 0, 0.5, 0.3743], ["Cu", "1c", 0.5, 0.5, 0], ["Al", "1d", 0.5, 0.5, 0.5], ["Al", "2h", 0.5, 0.5, 0.2468]], "relaxed_in": "r²SCAN", "before_relaxation": {"source": "a guess, made by putting other elements into a known structure and scaling its cell", "space_group": "P4/mmm", "cell": {"a": 4.351, "c": 17.418}, "sites": [["Zr", "1a", 0, 0, 0], ["Zr", "1b", 0, 0, 0.5], ["Zr", "2g", 0, 0, 0.2509], ["Zr", "4i", 0, 0.5, 0.128], ["Zr", "4i", 0, 0.5, 0.3759], ["Cu", "1c", 0.5, 0.5, 0], ["Al", "1d", 0.5, 0.5, 0.5], ["Al", "2h", 0.5, 0.5, 0.2501]]}}, "values": {"formation_energy_eV_per_atom": -0.217, "energy_above_hull_meV_per_atom": 39, "cohesive_energy_eV_per_atom": 5.4, "band_gap_eV": 0.0, "states_at_fermi_level_per_eV_per_atom": 0.92, "unenhanced_sommerfeld_coefficient_mJ_per_K2_per_mol_of_atoms": 2.17, "density_g_per_cm3": 6.21, "volume_Å3_per_atom": 20.7, "magnetic_order": "none", "dimensions_of_bonding": 3, "is_polar": false, "nearest_neighbours_Å": {"Zr–Cu": 3.05, "Zr–Zr": 3.05, "Zr–Al": 3.07}, "neighbours": {"Zr1": "8 Zr at 3.05 Å and 4 Cu at 3.08 Å [cuboctahedron]", "Zr2, Zr3 and Zr5": "4 Al at 3.08 to 3.11 Å and 8 Zr at 3.08 to 3.10 Å [cuboctahedron]", "Zr4": "8 Zr (2 at 3.05 and 6 at 3.08 Å), 2 Cu at 3.05 Å and 2 Al at 3.07 Å [cuboctahedron]", "Cu": "12 Zr (8 at 3.05 and 4 at 3.08 Å) [cuboctahedron]", "Al1 and Al2": "12 Zr at 3.07 to 3.11 Å [cuboctahedron]"}, "lowest_mixture_of_other_formulas": [{"formula": "Zr3Al", "space_group": "Pm-3m", "share_of_atoms": 0.75, "formation_energy_eV_per_atom": -0.309, "structure_is_from": "the Materials Project"}, {"formula": "Zr2Cu", "space_group": "I4/mmm", "share_of_atoms": 0.188, "formation_energy_eV_per_atom": -0.128, "structure_is_from": "the Materials Project"}, {"formula": "Zr", "share_of_atoms": 0.062}], "energy_above_that_mixture_meV_per_atom": 39}, "notes_on_the_results": {"notes": ["No lower state came from starting with parallel or opposed spins."]}, "run_times": {"relaxation_and_ground_state": ["The learned potential PET-MAD, first guess at the structure, which DFT may not use (16 atoms): 12 s on 4 vCPUs (AMD EPYC).", "r²SCAN single point, 19 runs (16 atoms): from 15 s (98 k-points, light settings) to 79 s (32 k-points, spin-polarised) on 4 vCPUs (Intel Xeon), summing to 13 min.", "r²SCAN single point, 3 runs: from 30 s (16 atoms, 98 k-points, spin-polarised, light settings) to 58 s (32 atoms, 64 k-points, spin-polarised, light settings) on 16 vCPUs (Intel Xeon), summing to 2.0 min.", "r²SCAN relaxation (16 atoms, 144 k-points, 5 steps): 17 s on 16 vCPUs (Intel Xeon).", "r²SCAN single point with band energies (16 atoms, 243 k-points, bands at 100 k-points): 18 s on 16 vCPUs (Intel Xeon).", "Together these used 93 vCPU-minutes."]}}